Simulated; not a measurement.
{"formula": "MgFe2O5", "space_group": "Cmcm", "property": "band gap", "method": {"name": "HSE06, without phonons or spin–orbit coupling", "program": "dft", "known_error": "In our tests on 44 magnetic insulators of 3d metals, HSE06 missed the measured gap, mostly an edge of absorption, by 0.7 eV on average, and was usually too wide."}, "notes": ["Whether the gap is direct is judged in the zone of the magnetic cell, which is twice as large as the crystal's primitive cell and folds its bands.", "HSE06 can hold up moments and open a false gap in a compound that is really a metal, as many with one d electron or a mixed valence are.", "The remaining notes are on the crystal's structure and ground state.", "r²SCAN+U can choose the wrong magnetic order, or give one to a crystal that really has none."], "caution": "The crystal's structure or ground state is in some doubt; see the notes after the results.", "structure": {"cell": {"a": 3.943, "b": 9.425, "c": 9.483}, "sites": [["Mg", "4c", 0, 0.2088, 0.25], ["Fe", "8f", 0, 0.1389, 0.5582], ["O", "4c", 0, 0.7818, 0.25], ["O", "8f", 0, 0.0446, 0.1146], ["O", "8f", 0, 0.3095, 0.0537]], "relaxed_in": "r²SCAN+U (U = 2.5 eV on Fe)", "starting_structure": "a calculated one from the Alexandria database"}, "values": {"band_gap_eV": 1.24, "gap_type": "indirect", "least_direct_gap_eV": 1.44, "sizes_of_the_largest_moments_within_atomic_spheres_μB": {"Fe": 3.26}}, "ground_state": {"method": "r²SCAN+U", "program": "dft", "energy_above_hull_meV_per_atom": 156, "band_gap_eV": 0.24, "magnetic_order": "antiferromagnetic"}, "notes_on_the_results": {"notes": ["The remaining notes are on the crystal's structure and ground state.", "In its magnetic order, a distortion shifts atoms by up to 0.01 Å, which is averaged out in the structure that is given."]}, "run_times": {"this_property": ["HSE06 single point with band energies, 2 runs (32 atoms, 24 k-points, spin-polarised): 81 s (bands at 5 k-points) and 90 s (bands at 9 k-points) on 16 vCPUs (AMD EPYC)."]}}